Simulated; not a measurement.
{"formula": "HfNbSe4", "space_group": "C2/m", "property": "one free layer's structure and bands, and the energy to peel it off the crystal", "method": {"name": "r²SCAN+rVV10", "program": "dft", "known_error": "In our tests its exfoliation energies lay within the wide scatter of measurements for three crystals and 35% under the one measurement for a fourth, and of gapless layers only graphene has been compared, whose work function it put 0.3 eV too low."}, "notes": ["The layer's values leave out spin–orbit coupling.", "The shortest contact between the crystal's layers is Se–Se.", "The layer was relaxed with about 14 Å of vacuum between its images, keeping its symmetry, and wasn't tested for distortions or unstable vibrations. Its cell is converged to about 0.3% by its stress, with any steps made between relaxations in fixed cells.", "The space group and the ground state are the bulk crystal's, as are the sizes of the errors in the later notes, though their warnings about the method hold for the layer too."], "caution": "Some of these results are doubtful; see the notes after them.", "structure": {"free_layer": {"layer_group_in_its_standard_setting": "p2/m11", "cell": {"a": 3.607, "b": 6.282, "gamma": 90.0}, "columns": ["element", "x", "y", "height_Å"], "atoms": [["Hf", 0.0, 0.0, 0.0], ["Nb", 0.5, 0.5, 0.0], ["Se", 0.5, 0.8275, -1.611], ["Se", 0.0, 0.3368, -1.601], ["Se", 0.0, 0.6632, 1.601], ["Se", 0.5, 0.1725, 1.611]], "relaxed_in": "r²SCAN+rVV10"}, "bulk_crystal": {"cell": {"a": 13.91, "b": 3.607, "c": 6.282, "beta": 116.56}, "sites": [["Hf", "2a", 0, 0, 0], ["Nb", "2d", 0, 0.5, 0.5], ["Se", "4i", 0.1288, 0, 0.7907], ["Se", "4i", 0.3706, 0, 0.6994]], "relaxed_in": "r²SCAN+rVV10", "starting_structure": "a guess, made by putting other elements into a structure that a learned potential had relaxed, and scaling its cell"}}, "values": {"exfoliation_energy_meV_per_Å2": 21.9, "exfoliation_energy_meV_per_atom": 83, "exfoliation_energy_from_a_better_stacking_meV_per_Å2": 22.1, "layer_band_gap_eV": 0.0, "layer_states_at_fermi_level_per_eV_per_atom": 0.39, "layer_work_function_eV": 5.16, "layer_magnetic_order": "none", "layer_thickness_between_outermost_nuclei_Å": 3.22, "layer_strain_when_freed_percent": 0.0, "layer_spacing_in_the_crystal_Å": 6.22, "shortest_contact_between_layers_Å": 3.64}, "ground_state": {"method": "r²SCAN+rVV10", "program": "dft", "energy_above_hull_meV_per_atom": 63, "magnetic_order": "none"}, "notes_on_the_results": {"notes": ["By an estimate from runs of rigid layers, the crystal would gain 0.2 meV/Å² by sliding its layers to another stacking."]}, "run_times": {"this_property": ["r²SCAN+rVV10 single point, 11 runs (6 atoms): from 13 s (135 k-points, spin-polarised, cell with vacuum) to 32 s (1,485 k-points) on 16 vCPUs (AMD EPYC), summing to 4.4 min.", "r²SCAN+rVV10 single point, 2 runs (6 atoms, 135 k-points, cell with vacuum): 20 to 21 s each on 4 vCPUs (AMD EPYC).", "r²SCAN+rVV10 relaxation in a fixed cell, 3 runs (6 atoms, 135 k-points, cell with vacuum, 4 steps): 10 to 14 s each on 16 vCPUs (AMD EPYC), summing to 36 s.", "r²SCAN+rVV10 single point with band energies (6 atoms, 135 k-points, bands at 168 k-points, cell with vacuum): 12 s on 16 vCPUs (AMD EPYC).", "Together these used 86 vCPU-minutes."]}}